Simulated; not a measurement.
{"formula": "K2Mg(CO3)2", "space_group": "R-3m", "property": "spin–orbit splittings at the band edges", "method": {"name": "r²SCAN with spin–orbit coupling", "program": "dft", "known_error": "In our tests on 11 semiconductors with no atom heavier than tellurium, r²SCAN's split-off energies were typically 5% under the measured ones (in Carrier and Wei, arXiv:cond-mat/0403409), while its gaps are usually too narrow, and its spin splittings have had only one test against measurement (Sakano et al., arXiv:1205.3005)."}, "notes": ["The bands, and so the gap, were made self-consistent with spin–orbit coupling, with no atom moved.", "The crystal has an inversion, which with time reversal keeps every level twofold, so no band's spins are split.", "The remaining notes are on the crystal's structure and ground state.", "The gap in r²SCAN is typically 20 to 30% too narrow, by our tests."], "structure": {"cell": {"a": 5.154, "c": 17.184}, "sites": [["K", "6c", 0, 0, 0.2103], ["Mg", "3a", 0, 0, 0], ["C", "6c", 0, 0, 0.404], ["O", "18h", 0.1443, 0.8557, 0.5947]], "relaxed_in": "r²SCAN", "starting_structure": "a calculated one from the Materials Project"}, "values": {"r²SCAN_gap_without_the_coupling_eV": 4.9, "r²SCAN_gap_with_the_coupling_eV": 4.9, "valence_top_at": "Γ", "conduction_bottom_at": "Γ", "valence_spin_splitting_meV": 0, "valence_spin_splitting_coefficient_α_eV_Å": 0, "conduction_spin_splitting_meV": 0, "conduction_spin_splitting_coefficient_α_eV_Å": 0}, "ground_state": {"method": "r²SCAN", "program": "dft", "energy_above_hull_meV_per_atom": 0, "magnetic_order": "none"}, "notes_on_the_results": {"notes": ["Without the coupling, neither edge is a threefold level that lies clear of the other bands, so no split-off energy is given."]}, "run_times": {"this_property": ["r²SCAN+SOC single point with band energies (11 atoms, 108 k-points, with a search for the band edges over many further k-points): 6 s on 16 vCPUs (AMD EPYC)."]}}